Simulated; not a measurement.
{"formula": "Sc2SnC", "space_group": "R-3m", "property": "relaxed structure and formation energy", "method": {"name": "r²SCAN", "program": "dft", "known_error": "On alloys and other crystals with few anions or none in our tests, it missed measured formation enthalpies by 0.05 eV per atom and volumes by 1.5% on average. Its competing phases and elements may have used any of our builds. Put on one zero, their energies agreed within 0.13 meV per atom in nine of ten, but about one magnetic run in fifty ended in another state."}, "notes": ["A learned potential took the relaxation's first steps, and DFT finished it. No distortion of lower symmetry was looked for, except any that an order of spins or orbitals brings, so the crystal may be unstable against one.", "The values with spin–orbit coupling rest on a further run, with no atom moved. All the others leave it out.", "The hull is built from a list of measured and predicted phases of these elements, in the same method. Most of those were relaxed by a learned potential and then loosely by DFT, which in a few left the potential's cell as it was.", "In our tests the cohesive energies of 22 transition metals missed by 0.4 eV per atom on average, and a compound carries its elements' errors in proportion.", "The states at the Fermi level are averaged over about 0.1 eV.", "r²SCAN puts grey tin, the reference for Sn, about 0.1 eV per atom too far below white tin, the metal (against the real difference in Mehl et al., arXiv:2010.07168). So a metal's formation energy can be about 0.1 eV too high for each Sn atom, as our fit to measured intermetallics also finds, with a wide scatter. That changes its energy above the hull only where elemental Sn is a competing phase."], "structure": {"cell": {"a": 3.375, "c": 22.225}, "sites": [["Sc", "6c", 0, 0, 0.2211], ["Sn", "3a", 0, 0, 0], ["C", "3b", 0, 0, 0.5]], "relaxed_in": "r²SCAN", "before_relaxation": {"source": "a calculated one from the Alexandria database", "space_group": "R-3m", "cell": {"a": 3.384, "c": 22.355}, "sites": [["Sc", "6c", 0, 0, 0.2209], ["Sn", "3a", 0, 0, 0], ["C", "3b", 0, 0, 0.5]]}}, "values": {"formation_energy_eV_per_atom": -0.776, "energy_above_hull_meV_per_atom": 10, "cohesive_energy_eV_per_atom": 5.51, "band_gap_eV": 0.0, "states_at_fermi_level_per_eV_per_atom": 0.37, "unenhanced_sommerfeld_coefficient_mJ_per_K2_per_mol_of_atoms": 0.88, "density_g_per_cm3": 5.01, "volume_Å3_per_atom": 18.27, "magnetic_order": "none", "formation_energy_with_spin_orbit_eV_per_atom": -0.776, "band_gap_with_spin_orbit_eV": 0.0, "states_at_fermi_level_with_spin_orbit_per_eV_per_atom": 0.38, "dimensions_of_bonding": 3, "is_polar": false, "nearest_neighbours_Å": {"Sc–C": 2.29, "Sc–Sn": 3.17}, "neighbours": {"Sc": "3 C at 2.29 Å, 9 Sc (3 at 3.11 and 6 at 3.38 Å) and 3 Sn at 3.17 Å", "Sn": "6 Sc at 3.17 Å and 6 Sn at 3.38 Å [cuboctahedron]", "C": "6 Sc at 2.29 Å [CSc₆ octahedron, angles 85 to 95°]"}, "lowest_mixture_of_other_formulas": [{"formula": "Sc3SnC", "space_group": "Pm-3m", "share_of_atoms": 0.833, "formation_energy_eV_per_atom": -0.898, "structure_is_from": "the Materials Project"}, {"formula": "C", "share_of_atoms": 0.083}, {"formula": "Sn", "share_of_atoms": 0.083}], "energy_above_that_mixture_meV_per_atom": -28}, "notes_on_the_results": {"notes": ["Through its 3 C, Sc shares edges with 3 Sc, and corners with 9 Sc (Sc–C–Sc 95 to 180°). That count leaves out Sn.", "The formation energy is relative to hcp Sc (ferromagnetic in r²SCAN, unlike the real metal; the moments lower that metal by about 40 meV per Sc atom), grey Sn and graphite.", "The crystal lies 10 meV per atom above another structure of this formula, one from OQMD in space group P6_3/mmc. That structure has a formation energy of −0.786 eV per atom and 18.2 Å³ per atom, and is listed with 8 atoms in its primitive cell. On its own mesh of k-points, that structure's gap is zero in r²SCAN.", "No lower state came from starting with parallel spins."]}, "run_times": {"relaxation_and_ground_state": ["The learned potential PET-MAD, first guess at the structure, which DFT may not use (4 atoms): 9 s on 4 vCPUs (Intel Xeon).", "r²SCAN single point, 4 runs (4 atoms): from 3 s (121 k-points, spin-polarised) to 10 s (512 k-points, spin-polarised, light settings) on 4 vCPUs, summing to 27 s.", "r²SCAN relaxation (4 atoms, 578 k-points, 5 steps): 11 s on 4 vCPUs (Intel Xeon).", "r²SCAN relaxation (4 atoms, 3,200 k-points, 5 steps): 15 s on 16 vCPUs (AMD EPYC).", "r²SCAN single point with band energies (4 atoms, 722 k-points, bands at 319 k-points): 19 s on 4 vCPUs (Intel Xeon).", "r²SCAN single point with density of states (4 atoms, 2,646 k-points): 20 s on 4 vCPUs (Intel Xeon).", "r²SCAN+SOC single point with density of states (4 atoms, 2,646 k-points): 13 s on 16 vCPUs (AMD EPYC).", "Together these used 13 vCPU-minutes."]}}